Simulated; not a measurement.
{"formula": "InP", "space_group": "F-43m", "property": "a dopant's or impurity's charge states, levels and formation energy", "of": {"defect": "Er on In's site"}, "series": ["Guests on In's site in InP (F-43m)", "Er on In's site in different crystals"], "results": {"r²SCAN+rVV10": {"method": {"name": "r²SCAN+rVV10 supercell at one k-point, searched from several starting structures in PBEsol, corrected for its size, and set against HSE06's band edges, with the energies of the states that are stable or nearly so from a larger supercell of 128 atoms at four k-points, with the 4f electrons of Er held in the core, as many as Er³⁺ has", "program": "VASP 6.6.1 for the supercells and the alignment of the band edges, and our DFT code for the host's permittivities, gap in HSE06 and competing phases, with our own scripts for the search, the relaxations and the size correction", "known_error": "As it's run here, against 16 measured levels of s and p elements on a site (12 in Si or Ge), this method was 0.09 eV off on average, or 7% of the gap (34% at worst), where guessing mid-gap is 31% off. That passed our mark. It gave no value for 2 more. The tests of the method as it's run here weren't blind: the calculation, and our rules for which values count, were refined after results on those cases had been seen, though nothing was fitted to them. Any level at which the 4f shell of Er gains or loses an electron is missing, and so is any charge that needs one. Formation energies were checked only for 8 interstitial 3d metals in Si, and were 0.43 eV (16%) from measured ones on average, and mostly too low.", "formation_energies": "They are VASP's, all raised by 0.06 eV, which is our DFT code's difference from it on single points at a charge of 0, each with its own elements. That is because VASP's PAW files here are lighter."}, "values": {"host_band_gap_in_HSE06_eV": 1.42, "stable_charges": [0], "transition_levels": [], "formation_energy_with_fermi_level_at_valence_band_top_eV": {"0": 1.66}, "formation_energy_with_fermi_level_in_mid_gap_eV": 1.66, "growth_for_these_energies": {"favours_the_defect": "most", "chemical_potentials_from_elements_at_0_K_eV": {"Er": -2.98, "In": 0.0}, "in_equilibrium_with": ["solid ErP from the Materials Project"]}}, "bader_charges": {"method": "Bader's partition of r²SCAN+rVV10's density in our DFT code, on VASP's structures and spins, in units of e. They are usually much smaller than formal charges.", "by_the_cell's_charge": {"0": {"guest": 1.76, "atom_that_it_replaces": 0.97, "nearest_neighbours": [{"element": "P", "count": 4, "mean_charge": -1.17, "in_the_perfect_crystal": -0.97}]}}}, "second_code": {"method": "Our DFT code repeated the stable states in r²SCAN+rVV10 as single points on VASP's structures and spins, with its own PAW files and its own energies of the elements. It then searched each for a lower electronic state, with the spin free and the atoms held. The structures, the band edges, any change in a larger supercell and any hydrogen-like estimate are taken from the first calculation, so those aren't checked.", "formation_energy_from_the_elements_in_mid_gap": {"VASP_eV": -1.39, "dft_eV": -1.33, "difference_as_percent": 4.6}, "search_by_charge": {"0": "It found no state more than 0.05 eV lower."}}}, "HSE06": {"method": {"name": "HSE06 supercell at one k-point, with the atoms relaxed from where r²SCAN+rVV10 left them after a search in PBEsol, and corrected for its size, with r²SCAN+rVV10's changes of energy in a larger supercell of 128 atoms at four k-points, with the 4f electrons of Er held in the core, as many as Er³⁺ has", "program": "Our DFT code, after the semilocal runs in VASP 6.6.1, with our own scripts for the search, the relaxations and the size correction", "known_error": "As it's run here, against 18 measured levels of s and p elements on a site (13 in Si or Ge), this method was 0.08 eV off on average, or 9% of the gap (36% at worst), and mostly too high, where guessing mid-gap is 32% off. That passed our mark. The tests of the method as it's run here weren't blind: the calculation, and our rules for which values count, were refined after results on those cases had been seen, though nothing was fitted to them. Any level at which the 4f shell of Er gains or loses an electron is missing, and so is any charge that needs one."}, "values": {"host_band_gap_eV": 1.42, "stable_charges": [0], "transition_levels": []}}, "DD-RSH-CAM": {"method": {"name": "DD-RSH-CAM supercell at one k-point, with the atoms relaxed from where r²SCAN+rVV10 left them after a search in PBEsol, and corrected for its size, with r²SCAN+rVV10's changes of energy in a larger supercell of 128 atoms at four k-points, with the 4f electrons of Er held in the core, as many as Er³⁺ has", "program": "Our DFT code, after the semilocal runs in VASP 6.6.1, with our own scripts for the search, the relaxations and the size correction", "known_error": "As it's run here, against 16 measured levels of s and p elements on a site (13 in Si or Ge), this method was 0.10 eV off on average, or 10% of the gap (42% at worst), and mostly too high, where guessing mid-gap is 31% off. That passed our mark. It gave no value for 2 more. The tests of the method as it's run here weren't blind: the calculation, and our rules for which values count, were refined after results on those cases had been seen, though nothing was fitted to them. Any level at which the 4f shell of Er gains or loses an electron is missing, and so is any charge that needs one."}, "values": {"host_band_gap_eV": 1.45, "stable_charges": [0], "transition_levels": []}}}, "formation_energy_from_the_elements_in_mid_gap": {"about": "The guest comes from its element at 0 K, and any atom that it replaces returns to its own, so no compound limits their chemical potentials. The Fermi level is in the middle of HSE06's gap, and each method has its own lowest charge there. The elements have r²SCAN's structures and magnetic orders in each method, but for weak moments and moves worth under 0.05 eV, and any change that r²SCAN found in a larger supercell is added in each. Unless it's noted otherwise, the r²SCAN and rev-vdW-DF2 values are VASP's, shifted by our DFT code's difference from it on single points in r²SCAN. The HSE06 value comes from the same code and supercells as its levels, with no dispersion forces. The rev-vdW-DF2 value comes from single points in VASP on r²SCAN's structures and spins, at each charge within 0.5 eV of the lowest in r²SCAN. HSE06's and rev-vdW-DF2's formation energies haven't been checked against measurements. The 4f electrons of Er are held in the core, in the metal too, which may move all these values alike by some tenths of an eV.", "r²SCAN+rVV10": {"program": "VASP, shifted towards our DFT code", "charge": 0, "energy_eV": -1.33}, "HSE06": {"program": "our DFT code", "charge": 0, "energy_eV": -1.33, "by_charge_with_fermi_level_at_valence_band_top_eV": {"0": -1.33}}, "rev-vdW-DF2": {"program": "VASP, shifted towards our DFT code", "charge": 0, "energy_eV": -1.17}, "agreement": {"on_the_sign": "they agree", "spread_eV": 0.16, "spread_as_percent_of_the_mean_size": 13}}, "explaining_quantities": {"about": "These are for the first supercell, and the charges that came out stable, except those whose energy is only an estimate. Each functional relaxes from the last one's structure, and stops once it's predicted to gain under 8 meV more (16 in r²SCAN, after its first step), so distances may be a few hundredths of an Å off its own minimum, or still the last one's. One k-point can split bonds that should be equal, by as much as 6% for a soft centre in a narrow gap, and so a splitting of that size doesn't show a real distortion. A guest's move off its site may be false too. Orbitals are Kohn–Sham ones at the supercell's one k-point, which misses the band edges, and count from that functional's own valence-band top with no correction for the cell's charge, so they aren't transition levels. The nearest atoms needn't all be bonded.", "host_band_edges_on_r²SCAN+rVV10's_structure_with_the_mean_potentials_aligned": {"r²SCAN+rVV10": {"valence_band_top_eV": 0.0, "conduction_band_bottom_eV": 1.06}, "HSE06": {"valence_band_top_eV": -0.24, "conduction_band_bottom_eV": 1.18}}, "host_static_permittivity_in_r²SCAN_principal_values": [12.5, 12.5, 12.5], "r²SCAN+rVV10": {"moments_and_shares": "within VASP's atomic spheres", "nearest_atoms_of_the_replaced_atom_Å": {"P": [2.54, 2.55, 2.55, 2.55]}, "by_charge": {"0": {"nearest_atoms_Å": {"P": [2.64, 2.64, 2.66, 2.66]}, "largest_move_of_a_host_atom_Å": 0.16, "the_cell's_moment_μB": 0, "highest_filled_orbital": {"eV": -0.15, "percent_on_the_guest": 3}, "lowest_empty_orbital": {"eV": 2.12, "percent_on_the_guest": 4}}}}, "HSE06": {"moments_and_shares": "Hirshfeld's and Voronoi's, in our DFT code", "nearest_atoms_of_the_replaced_atom_Å": {"P": [2.54, 2.55, 2.55, 2.55]}, "by_charge": {"0": {"no_atom_moved_in_this_functional": true, "nearest_atoms_Å": {"P": [2.64, 2.64, 2.66, 2.66]}, "largest_move_of_a_host_atom_Å": 0.16, "the_cell's_moment_μB": 0, "highest_filled_orbital": {"eV": -0.2, "percent_on_the_guest": 2}, "lowest_empty_orbital": {"eV": 2.57, "percent_on_the_guest": 2}}}}, "DD-RSH-CAM": {"moments_and_shares": "Hirshfeld's and Voronoi's, in our DFT code", "nearest_atoms_of_the_replaced_atom_Å": {"P": [2.54, 2.55, 2.55, 2.55]}, "by_charge": {"0": {"no_atom_moved_in_this_functional": true, "nearest_atoms_Å": {"P": [2.64, 2.64, 2.66, 2.66]}, "largest_move_of_a_host_atom_Å": 0.16, "the_cell's_moment_μB": 0, "highest_filled_orbital": {"eV": -0.2, "percent_on_the_guest": 2}, "lowest_empty_orbital": {"eV": 2.66, "percent_on_the_guest": 2}}}}}, "structure": {"host": {"relaxed_in": "r²SCAN+rVV10", "relaxed_by": "our DFT code", "cell": {"a": 5.886}, "sites": [["In", "4a", 0, 0, 0], ["P", "4c", 0.25, 0.25, 0.25]], "starting_structure": "a measured one from the Crystallography Open Database"}, "defect_in_r²SCAN+rVV10": {"supercell_vectors_Å": [[-8.829, 0.0, 8.829], [0.0, 8.829, 8.829], [-8.829, 8.829, 0.0]], "the_16_nearest_atoms_from_the_guest_by_charge_Å": {"0": [["P", 1.55, -1.44, -1.58], ["P", -1.59, -1.44, 1.54], ["P", 1.48, 1.63, 1.48], ["P", -1.5, 1.61, -1.5], ["In", -0.03, -2.86, 2.96], ["In", 2.96, -2.86, -0.02], ["In", -0.02, -2.86, -3.0], ["In", -3.0, -2.86, -0.02], ["In", 2.94, 0.14, 2.94], ["In", -2.96, 0.13, -2.96], ["In", -2.99, 0.13, 2.95], ["In", 2.95, 0.13, -2.99], ["In", -0.03, 3.07, 2.92], ["In", 2.92, 3.07, -0.03], ["In", -0.02, 3.06, -2.96], ["In", -2.96, 3.06, -0.01]]}}}, "notes": {"on all the methods": ["Charges from +2 to −2 were calculated, in a supercell of 54 atoms whose images lie 12.5 Å apart. There, at one mean-value k-point, away from Γ, VASP relaxed 21 defect structures with PBEsol, and then, with r²SCAN+rVV10, the best at each charge that the defect held. A relaxation stops, often at its first step in the second functional, once it is predicted to gain under 4 meV more in the first or 8 meV in the second (16 after its first step), and that gain is counted. One that runs out of steps may have up to 50 meV left. The size correction (after Kumagai and Oba) uses a static permittivity of 12.5. Of the structures in PBEsol, 4 began from random distortions, at a charge of 0. Where PBEsol left other forms near the best there, the lowest few were relaxed in r²SCAN+rVV10 too. That stage found no clearly lower state that is counted.", "At a charge of 0, it has 4 P at 2.65 Å, where In had 4 P at 2.55 Å.", "The 4f electrons of Er are held in the core, so any band edge, level or trapping that they would bring is left out.", "An electron that might trap itself beside it wasn't sought.", "Only the nearest neighbours are listed, so longer bonds may be left out.", "Every value leaves out spin–orbit coupling, which in r²SCAN+rVV10 narrows the host's gap by 0.03 eV (3%).", "The host was relaxed with its symmetry kept. On a coarser k-mesh that both codes took, VASP's gap with the supercell's PAW files differs from our DFT code's in HSE06 by −0.004 eV (−0.2%), and in DD-RSH-CAM by −0.016 eV (−1.1%).", "DD-RSH-CAM's share of exact exchange comes from the electronic permittivity in r²SCAN, and wasn't made self-consistent. Fitted to the screening in the random-phase approximation on r²SCAN's bands, its inverse range is 1.20 Å⁻¹.", "The search can still miss a lower structure. In 91 settled defects of a random sample, twelve further random starting structures at each charge that they held lowered the least energy at some Fermi level by over 0.1 eV in 11, in r²SCAN's first supercell. The median of those falls was 0.4 eV (17% of the gap), and the largest 1.9 eV. Counting unstable charges too, 27 of 424 states fell by over 0.1 eV. This record's values include no such further random structures.", "To scale any error here, 0.1 eV is 7.1% of this crystal's gap in HSE06. The tests and other runs of ours that the methods' notes cite mostly used earlier builds of the programs."], "on r²SCAN+rVV10": ["Aligned by the mean electrostatic potential, HSE06's valence-band top lies 0.24 eV below r²SCAN+rVV10's, and its conduction-band bottom 0.12 eV above r²SCAN+rVV10's, whose gap is 1.06 eV with the supercell's settings. Unless it is said below, a deep level stays put while those edges move, so its depth changes by that edge's shift.", "With r²SCAN+rVV10, VASP also relaxed the states that are stable or nearly so in a larger supercell, of 128 atoms whose images lie 16.6 Å apart, and corrected them likewise. That changed their energies by +0.01 eV at 0. In that cell they and the perfect crystal were last relaxed with four k-points in place of one, which by itself changed their energies by up to 0.01 eV. The results include those changes, while the structures are the first cell's. Any other charge takes the change of the nearest one that was repeated. Counting from the valence-band top, the first cell alone gave no level in the gap.", "The defect is neutral at every Fermi level, with no level in the gap.", "With the Fermi level at the valence-band top, the formation energy is 3.09 eV at a charge of +2. By these runs that charge is never stable, and in a larger cell the defect may not keep it.", "The chemical potentials rest on energies at 0 K in r²SCAN+rVV10, by our DFT code, of the elements, the host and any competing phases, each relaxed within its symmetry and searched for lower magnetic states in small cells. Those phases were picked from lists of known and predicted crystals by earlier calculations and learned potentials' estimates, so one may have been missed. Unmeasured cells that seem to be only the host with a little of the guest weren't counted.", "The formation energy depends only on the difference between the two chemical potentials, and other pairs may give the same.", "In our DFT code's runs too the 4f electrons of Er were held in the core, which can put a potential that is counted from the metal some tenths of an eV off."], "on HSE06": ["Our DFT code then relaxed the perfect cell and two of the defect's structures in HSE06, on the same lattice but without dispersion forces. The perfect cell's atoms hardly moved. The valence-band top is the perfect cell's highest level, moved by HSE06's step from its k-point to the true top, and the gap of 1.4 eV is HSE06's by our DFT code.", "At each structure's end our DFT code searched for a lower electronic state, with the net spin free. The atoms were held in that search, so it can miss a state that is lower only once they have moved. For the states that count it found none more than 0.03 eV lower.", "With r²SCAN+rVV10, VASP also relaxed the states that are stable or nearly so in a larger supercell, of 128 atoms whose images lie 16.6 Å apart, and corrected them likewise. That changed their energies by +0.01 eV at 0. In that cell they and the perfect crystal were last relaxed with four k-points in place of one, which by itself changed their energies by up to 0.01 eV. HSE06 wasn't run in that cell, and its energies at those charges are given the same changes. Any other charge takes the change of the nearest one that was repeated.", "The defect is neutral at every Fermi level, with no level found in the gap. No positive state was found to be stable in the gap. No negative state was found to be stable in the gap.", "Counting from the valence-band top, the study from r²SCAN+rVV10's energies, in the same gap, has no level in the gap.", "The defect's own relaxation in HSE06 gained 0.05 eV at +2 and 0.00 eV at 0."], "on DD-RSH-CAM": ["Our DFT code then relaxed the perfect cell and two of the defect's structures in DD-RSH-CAM, on the same lattice but without dispersion forces. The perfect cell's atoms hardly moved. The valence-band top is the perfect cell's highest level, moved by DD-RSH-CAM's step from its k-point to the true top, and the gap of 1.5 eV is DD-RSH-CAM's by our DFT code. DD-RSH-CAM's share of exact exchange falls from 100% at short range to 10% at long range, which is the inverse of the crystal's electronic permittivity, and is half way between at 0.4 Å.", "At each structure's end our DFT code searched for a lower electronic state, with the net spin free. The atoms were held in that search, so it can miss a state that is lower only once they have moved. For the states that count it found none more than 0.03 eV lower.", "With r²SCAN+rVV10, VASP also relaxed the states that are stable or nearly so in a larger supercell, of 128 atoms whose images lie 16.6 Å apart, and corrected them likewise. That changed their energies by +0.01 eV at 0. In that cell they and the perfect crystal were last relaxed with four k-points in place of one, which by itself changed their energies by up to 0.01 eV. DD-RSH-CAM wasn't run in that cell, and its energies at those charges are given the same changes. Any other charge takes the change of the nearest one that was repeated.", "The defect is neutral at every Fermi level, with no level found in the gap. No positive state was found to be stable in the gap. No negative state was found to be stable in the gap.", "Counting from the valence-band top, the study from r²SCAN+rVV10's energies, in HSE06's gap of 1.4 eV, has no level in the gap.", "The defect's own relaxation in DD-RSH-CAM gained 0.02 eV at +2 and 0.00 eV at 0."]}, "run_times": ["HSE06 single point, with a search for lower states, in our DFT code (54 atoms): 11 s on one H200.", "HSE06 relaxation, with a search for lower states, in our DFT code, 3 runs (54 atoms): 12 to 19 s each on one H200.", "HSE06 band edges of the host in our DFT code (2 atoms): 15 s on 16 vCPUs (Intel Xeon).", "DD-RSH-CAM single point, with a search for lower states, in our DFT code (54 atoms): 16 s on one H200.", "DD-RSH-CAM relaxation, with a search for lower states, in our DFT code, 3 runs (54 atoms): 19 to 25 s each on one H200.", "DD-RSH-CAM band edges of the host in our DFT code (2 atoms): 9 s on 16 vCPUs (AMD EPYC).", "HSE06 single point of a reference in our DFT code, 2 runs (1 to 2 atoms): 21 to 26 s each on 8 vCPUs (AMD EPYC).", "r²SCAN+rVV10 single point, with a search for lower states, in our DFT code, 2 runs (54 atoms): 47 to 49 s each on 8 vCPUs (AMD EPYC).", "r²SCAN+rVV10 single point of a reference in our DFT code, 2 runs (1 to 2 atoms): 5 s each on 8 vCPUs (AMD EPYC)."]}